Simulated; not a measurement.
{"formula": "La2Mg3Pd2Al", "space_group": "Cm", "property": "Bader charges", "method": {"name": "r²SCAN, with Bader's analysis of the density", "program": "our DFT code", "known_error": "In our tests on over 100 crystals, our DFT code's and VASP's mean charges of an element differed by 0.01 e in the median, and by about 0.3 e at most, in perchlorates, where our DFT code's match a calculation with all the electrons."}, "notes": ["Sites are numbered by element in the order of the structure's list, and are given only where an element's atoms differ by 0.05 e or more.", "A Bader charge is not an oxidation state: in a salt it's usually smaller, and in an alloy it also counts how the atoms share the space.", "Our own script averages the atoms' charges, and gives any maximum of the density on a bond between two like atoms of a non-metal or metalloid to those atoms.", "Electrons between the atoms, as in an electride, count as an atom's unless the density has a maximum there."], "structure": {"cell": {"a": 10.323, "b": 4.452, "c": 7.979, "beta": 90.68}, "sites": [["La", "2a", 0, 0, 0], ["La", "2a", 0.118, 0, 0.5148], ["Mg", "2a", 0.4022, 0, 0.3056], ["Mg", "2a", 0.404, 0, 0.6989], ["Mg", "2a", 0.7132, 0, 0.1957], ["Pd", "2a", 0.2719, 0, 0.9875], ["Pd", "2a", 0.8337, 0, 0.5163], ["Al", "2a", 0.7145, 0, 0.8103]], "relaxed_in": "r²SCAN", "starting_structure": "a calculated one from the Open Quantum Materials Database"}, "values": {"mean_charges_e": {"La": 1.21, "Mg": 1.07, "Pd": -2.84, "Al": 0.04}, "charges_of_unlike_sites_e": {"Mg1": 0.98, "Mg2": 1.33, "Mg3": 0.92, "Pd1": -2.72, "Pd2": -2.96}, "mean_basin_volumes_Å3": {"La": 25.8, "Mg": 11.5, "Pd": 37.7, "Al": 22.0}}, "ground_state": {"method": "r²SCAN", "program": "our DFT code", "energy_above_hull_meV_per_atom": 3, "magnetic_order": "none"}, "run_times": {"this_property": ["Our DFT code, r²SCAN single point with Bader charges (8 atoms, 480 k-points): 22 s on 16 vCPUs (AMD EPYC)."]}}